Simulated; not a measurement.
{"property": "XPS core-level shifts at a defect", "host": "rutile SnO₂", "formula": "SnO2", "space_group": "P4_2/mnm", "defect": "Mo on a site of Sn", "symbol": "Mo_Sn(+2)", "charge": 2, "series": ["Core-level shifts of the host's atoms around a guest on a site of Sn in rutile SnO₂"], "method": "Every value is calculated by DFT, and not measured, in the plane-wave PAW program VASP 6.6.1. The cell has 120 sites, on a lattice from r²SCAN in our DFT code, with one mean-value k-point, a cutoff of 410 eV and the PAW files Mo_sv, O and Sn_d. The start is the lowest state of this charge in an earlier search of many sites, shapes and spins, in r²SCAN and HSE06. Its relaxation is in the meta-GGA r²SCAN, as a closed shell. That state's bonds, charges and core levels are used to choose at most three atoms, within 5.5 Å of the defect. On that structure, r²SCAN, the screened hybrid HSE06 and the GGA PBEsol give each one's binding energy as the difference of two total energies (ΔSCF), without and with a whole core hole. Its electron leaves the cell, the valence electrons relax, and the atoms and the other core electrons are held. The hole has no spin, and there is no spin–orbit coupling. Such an energy holds a constant of the PAW file, so only its shift is given, from a reference in the same supercell. Our own code aligns each cell with the perfect one by its far atoms' core levels, and takes out the potential of a charged defect's images, as Kumagai and Oba's point charges (Phys. Rev. B 89, 195205) in the crystal's calculated static permittivity. Bader charges are from critic2, with the smooth valence density summed in the whole density's basins, so they can differ from all-electron ones. The warm-ups start from neutral atoms' density, which in a charged cell draws a harmless warning from VASP's mixer (BRMIX).", "definitions": "A positive shift is to a higher binding energy. It's that between two peaks of one sample, with one Fermi level, in the limit of few defects. A defect that moves the Fermi level also moves all the peaks together, which isn't counted. A charged defect's own potential is counted, with no screening by free carriers or by a nearby defect of the other sign. The initial-state part is from the Kohn–Sham core level in the ground state, and the screening part is the rest, which is negative where the electrons screen the hole better than at the reference. The final state is the one that an SCF with a closed shell reached, and there are no satellites, widths or intensities. Few atoms lie beside a dilute defect, so a shift doesn't show that its peak could be seen. A small v is a vacancy.", "lab_check": "This method missed its lab check, whose mark was a mean miss of 25%. On 36 shifts of a host's atom with one or two known bonds changed, r²SCAN's mean miss was 0.63 eV, or 56% of the measured shifts' mean size (59% in HSE06 and 52% in PBEsol). Of the 34 that were measured at 0.3 eV or more, it gave 33 the right sign and 1 almost no shift, but it gave the smaller shift of Si–H in silicon the wrong sign. All are lines of O, C, Si, Ge or As, so no metal's line was checked, and none was measured at a lone defect in a bulk crystal. They are of the same bond at a surface, at an interface or in a film, where its strain, screening and charge differ. Our shift was too large in 13 of the 14 where our defect was charged (mostly O–H), and too small in 15 of the 22 where it was neutral. On 6 shifts between two forms of a guest, mostly in heavily doped or implanted samples, r²SCAN's mean miss was 2.55 eV (89%), with every sign right. Most of that miss is from two shifts in SiO₂ between forms of opposite charge, which it made about 2.5 times too large.", "known_error": "In our tests in r²SCAN, a cell about twice as large moved 35 shifts at 16 charged defects by a mean 0.02 eV (1.5% of their mean size) and at most 0.08, and 12 shifts at 6 neutral ones by a mean 0.04 eV (6%) and at most 0.15, at a deep defect in silicon. A cutoff of 600 eV with harder PAW files for the light elements moved 20 shifts by a mean 0.01 eV (0.7%). Like atoms' core levels in the perfect cells differ by up to 0.04 eV, and mostly by under 0.01, so a shift of under 0.1 eV means little. Searching 47 defects again, with three times the random moves, found a state that was over 0.1 eV lower at 5 of their 154 stable charges (3%), all in oxides.", "notes": ["Mo's own line isn't given, as this defect is the reference for Mo's other forms in this crystal."], "lines": [{"line": "O 1s", "atom": "O2", "which": "the O whose bonds the defect changes most, or one of several such, which is on or near a site of its own, 1.9 Å from the nearest part of the defect", "neighbours_in_r²SCAN": "1 Mo at 1.92 Å and 2 Sn at 2.17 to 2.18 Å", "Bader_charge_in_r²SCAN_e": -1.15, "against": "the line of O in the perfect crystal", "shift_eV": {"r²SCAN": 0.99, "HSE06": 1.06, "PBEsol": 0.92}, "agreement_between_methods": "The three methods agree on the sign. They span 0.14 eV, or 14% of their mean size.", "parts_in_r²SCAN_eV": {"initial_state": 1.57, "screening": -0.58}, "alignment_and_images_included_in_r²SCAN_eV": 0.56, "reference_sites_in_r²SCAN": [{"neighbours": "3 Sn at 2.06 to 2.07 Å", "Bader_charge_e": -1.29}]}, {"line": "Sn 3d", "atom": "Sn9", "which": "of the Sn at and around the defect, the one with the largest initial-state shift, which is on or near a site of its own, 3.2 Å from the nearest part of the defect", "neighbours_in_r²SCAN": "6 O at 2.02 to 2.18 Å", "Bader_charge_in_r²SCAN_e": 2.57, "against": "the line of Sn in the perfect crystal", "shift_eV": {"r²SCAN": 0.98, "HSE06": 1.01, "PBEsol": 0.92}, "agreement_between_methods": "The three methods agree on the sign. They span 0.09 eV, or 9% of their mean size.", "parts_in_r²SCAN_eV": {"initial_state": 1.07, "screening": -0.09}, "alignment_and_images_included_in_r²SCAN_eV": 0.53, "reference_sites_in_r²SCAN": [{"neighbours": "6 O at 2.06 to 2.07 Å", "Bader_charge_e": 2.58}]}], "structure_in_r²SCAN": {"shape": "One Mo lies on a 6-fold site of Sn, with 6 O at 1.92 to 1.96 Å.", "largest_force_eV_per_Å": 0.03, "triplet_above_the_closed_shell_at_this_structure_and_k_point_eV": 1.62, "nearest_and_most_shifted_atoms": {"columns": "atom, x, y and z (Å from the defect's middle), Bader charge (e), and initial-state shift (eV; O 1s and Sn 3d) from its own site in the perfect crystal, or for one of the defect's own atoms from its reference", "rows": ["Mo1 0.000 0.000 0.000 +2.88 –", "O2 -0.888 0.897 -1.442 -1.15 +1.57", "O3 -0.887 0.896 1.447 -1.15 +1.56", "O4 0.894 -0.898 -1.444 -1.15 +1.55", "O5 0.893 -0.898 1.449 -1.16 +1.54", "O6 -1.383 -1.383 0.002 -1.18 +1.30", "O7 1.389 1.380 0.002 -1.18 +1.29", "Sn8 0.005 -0.003 3.218 +2.57 +1.06", "Sn9 0.005 -0.003 -3.217 +2.57 +1.07", "O10 -3.312 1.463 0.002 -1.27 +0.62", "O11 3.317 -1.466 0.001 -1.27 +0.61", "O12 -1.479 3.327 0.001 -1.27 +0.63", "O13 1.483 -3.328 0.001 -1.27 +0.63", "Sn14 -2.385 -2.397 -1.604 +2.58 +0.68", "Sn15 2.390 2.394 -1.603 +2.58 +0.68", "Sn16 2.389 2.394 1.607 +2.58 +0.68"]}, "primitive_cell_Å": ["0.0000 0.0000 3.2007", "4.7596 0.0000 0.0000", "0.0000 4.7596 0.0000"], "supercell_matrix": [[-2, 2, -1], [2, -1, -2], [-2, -2, 1]], "nearest_image_Å": 12.4}, "run_times": ["r²SCAN relaxation in VASP, with core levels and a triplet's single point (120 atoms): 719 s on 16 vCPUs (AMD EPYC).", "r²SCAN relaxation of the perfect cell in VASP, with core levels (120 atoms): 275 s on 16 vCPUs (AMD EPYC).", "r²SCAN single point in VASP, and its Bader charges in critic2, 2 runs (120 atoms): 162 to 169 s each on 16 vCPUs (AMD EPYC).", "r²SCAN single points without a core hole and with each, in VASP, from a semilocal warm-up, 3 runs (120 atoms): 376 to 491 s each on 16 vCPUs (AMD EPYC).", "HSE06 single point without a core hole, in VASP, from a semilocal warm-up, 2 runs (120 atoms): 693 to 1,031 s each on 16 vCPUs (AMD EPYC).", "HSE06 single point with a core hole, in VASP, from a semilocal warm-up, 4 runs (120 atoms): 877 to 1,626 s each on 16 vCPUs (AMD EPYC).", "PBEsol single points without a core hole and with each, in VASP, from a semilocal warm-up, 3 runs (120 atoms): 220 to 323 s each on 16 vCPUs (AMD EPYC).", "PBEsol single point without a core hole, in VASP, from a semilocal warm-up (120 atoms): 95 s on 16 vCPUs (Intel Xeon)."]}